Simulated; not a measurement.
{"formula": "C28H28P6", "space_group": "P-1", "property": "effective masses", "method": {"name": "r²SCAN+rVV10 without spin–orbit coupling or phonons, as the bare bands' conductivity masses, averaged over each edge's carriers at 300 K", "program": "The DFT code and BoltzTraP2 26.3.1"}, "notes": ["A carrier's mass is the harmonic mean over directions.", "The distance to the next band is the least at one k-point, among the states within 0.1 eV of the edge.", "A density-of-states mass gives the effective density of states at 300 K, and can lie under the conductivity mass where a band isn't parabolic.", "Values are capped at 50 mₑ. A heavier mass is only rough, and the interpolation's noise can make it far too light.", "Coordinates of k are in the reciprocal axes of the conventional cell.", "The remaining notes are on the crystal's structure and ground state.", "In a crystal of molecules, the gap in r²SCAN+rVV10 was typically 35 to 45% narrower than by G₀W₀ in our tests."], "caution": "Some of these results are doubtful; see the notes after them.", "structure": {"cell": {"a": 7.84, "b": 9.343, "c": 9.648, "alpha": 97.13, "beta": 102.44, "gamma": 105.36}, "sites": [["C", "2i", 0.0101, 0.2458, 0.3705], ["C", "2i", 0.0393, 0.7209, 0.2499], ["C", "2i", 0.0526, 0.432, 0.8097], ["C", "2i", 0.0639, 0.1785, 0.7402], ["C", "2i", 0.0545, 0.8495, 0.926], ["C", "2i", 0.1239, 0.1989, 0.1612], ["C", "2i", 0.1553, 0.2459, 0.3095], ["C", "2i", 0.1697, 0.8012, 0.7166], ["C", "2i", 0.2001, 0.8496, 0.8654], ["C", "2i", 0.2428, 0.4825, 0.8559], ["C", "2i", 0.2539, 0.2297, 0.7869], ["C", "2i", 0.2926, 0.622, 0.5152], ["C", "2i", 0.3441, 0.3819, 0.8443], ["C", "2i", 0.3597, 0.6427, 0.3801], ["H", "2i", 0.0041, 0.9406, 0.3051], ["H", "2i", 0.0227, 0.487, 0.179], ["H", "2i", 0.0374, 0.2805, 0.4867], ["H", "2i", 0.0807, 0.8877, 0.0411], ["H", "2i", 0.1433, 0.5785, 0.4868], ["H", "2i", 0.2378, 0.198, 0.1145], ["H", "2i", 0.294, 0.2807, 0.3781], ["H", "2i", 0.3116, 0.6015, 0.9007], ["H", "2i", 0.3122, 0.5364, 0.3012], ["H", "2i", 0.3316, 0.1503, 0.7777], ["H", "2i", 0.3389, 0.8867, 0.9346], ["H", "2i", 0.3453, 0.5397, 0.5686], ["H", "2i", 0.4923, 0.4219, 0.8799], ["H", "2i", 0.5095, 0.6787, 0.4047], ["P", "2i", 0.2897, 0.7913, 0.2923], ["P", "2i", 0.35, 0.9591, 0.4926], ["P", "2i", 0.3719, 0.8035, 0.6494]], "relaxed_in": "r²SCAN+rVV10", "starting_structure": "a measured one from the Crystallography Open Database"}, "values": {"electron_mass_mₑ": 2.1, "electron_masses_by_direction_mₑ": {"at 9° from c": 1.2, "at 3° from b": 2.3, "at 4° from the normal to the bc plane": 8.9}, "electron_density_of_states_mass_mₑ": 2.4, "effective_density_of_conduction_states_at_300_K_per_cm3": 9.2e+19, "conduction_bottom_at": "zone-boundary point k = (0.5, 0, −0.5)", "distance_to_the_next_conduction_band_eV": 0.15, "hole_mass_mₑ": "over 50", "hole_masses_by_direction_mₑ": {"at 12° from [110]": "over 50", "at 20° from c": "over 50", "at 16° from [1−11]": "over 50"}, "hole_density_of_states_mass_mₑ": 16, "effective_density_of_valence_states_at_300_K_per_cm3": 1.6e+21, "valence_top_at": "zone-boundary point k = (0, 0.5, 0)", "distance_to_the_next_valence_band_eV": 0.11}, "ground_state": {"method": "r²SCAN+rVV10", "program": "dft", "energy_above_hull_meV_per_atom": 142, "magnetic_order": "none"}, "notes_on_the_results": {"notes": ["Holes, whose edge lies at the zone-boundary point k = (0, 0.5, 0): 80 mₑ at 12° from [110], 230 at 20° from c and 280 at 16° from [1−11], with a harmonic mean of 150. Their density-of-states mass, with all bands and valleys, is 15.9 mₑ. At the edge's own wavevector, the next band lies 0.15 eV lower. Among the states within 0.1 eV of the edge, that vertical distance falls to about 0.11 eV."], "on_the_method": {"known_error": "We have no test on crystals of molecules or on bands as narrow as its holes', whose masses depend strongly on the functional, and whose real carriers often hop as small polarons."}}, "run_times": {"this_property": ["r²SCAN+rVV10 single point with band energies, 5 runs (62 atoms, 18 k-points): from 27 s (bands at 50 k-points) to 48 s (bands at 320 k-points) on 16 vCPUs, summing to 3.2 min.", "BoltzTraP2, band interpolation and Boltzmann transport (62 atoms, 7 bands, 494 irreducible k-points): 4 s on 4 vCPUs (Intel Xeon).", "Together these used 52 vCPU-minutes."]}}